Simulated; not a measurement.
{"formula": "LaYScMg", "space_group": "F-43m", "property": "magnetic ground state among collinear orders", "method": {"name": "r²SCAN", "program": "dft", "known_error": "On metals with no moment on V to Ni or in an f shell in our tests, it told rightly whether a magnet has a net moment or is an antiferromagnet in 4 of 7, gave moments to 7 of 18 that have no magnetic order, and made weak magnets' moments several times too large. Its competing phases and elements may have used any of our builds. Put on one zero, their energies agreed within 0.13 meV per atom in nine of ten, but about one magnetic run in fifty ended in another state."}, "notes": ["The moments are spins alone, and a site's is that within a sphere whose radius is about 0.4 of its atom's shortest bond.", "The polarisation is averaged over about 0.1 eV."], "caution": "Some of these results are doubtful; see the notes after them.", "structure": {"cell": {"a": 7.8}, "sites": [["La", "4a", 0, 0, 0], ["Y", "4b", 0.5, 0.5, 0.5], ["Sc", "4c", 0.25, 0.25, 0.25], ["Mg", "4d", 0.75, 0.75, 0.75]], "relaxed_in": "r²SCAN", "starting_structure": "a calculated one from the Alexandria database"}, "values": {"magnetic_order": "ferromagnetic", "kind_of_order_is_decided_in_this_method": false, "net_moment_μB_per_formula_unit": 0.26, "magnetisation_T": 0.026, "site_moments_μB": {"La": 0.03, "Y": 0.05, "Sc": 0.08}, "spin_polarisation_at_fermi_level_percent": 34, "list_of_orders": [{"order": "parallel spins", "energy_meV_per_magnetic_atom": 0}, {"order": "no moments", "energy_meV_per_magnetic_atom": 0.4}]}, "ground_state": {"method": "r²SCAN", "program": "dft", "energy_above_hull_meV_per_atom": 86}, "notes_on_the_results": {"notes": ["By their coarse meshes of k-points, the list's energies can be several meV off.", "The magnetic order is undecided, since the lowest states are too close to rank with confidence. The values are for one of them. DFT often gives a metal weak moments that the real one lacks, so this one's may not be real.", "This is the lowest state found from seven collinear starts. The list's distances and energies, per Y or Sc atom, are from rougher runs with fewer k-points, on the structure relaxed from parallel spins. With the two compared states relaxed and with the full k-points, the best other state lies 0.3 meV per Y or Sc atom higher."]}}